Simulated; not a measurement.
{"formula": "CaLaPtZn", "space_group": "Amm2", "property": "plasma frequency and Fermi velocity", "method": {"name": "r²SCAN", "program": "The DFT code and BoltzTraP2 26.3.1", "known_error": "In our tests on 28 metals, its plasma frequencies missed the measured ones by 13% in the median and were mostly too high, most of all in the magnets Fe and FeSn, at 1.7 and 2.6 times the measured."}, "notes": ["BoltzTraP2 interpolated the bands from 342 irreducible k-points. The sums over the Fermi surface are at 300 K, without spin–orbit coupling. The plasma frequency is Drude's, unscreened. All electrons are taken to have one mean free path λ, which isn't calculated. Correlations that make electrons heavier are left out."], "structure": {"cell": {"a": 4.216, "b": 4.14, "c": 11.612}, "sites": [["Ca", "2a", 0, 0, 0], ["La", "2b", 0.5, 0, 0.2808], ["Pt", "2a", 0, 0, 0.7212], ["Zn", "2b", 0.5, 0, 0.5735]], "relaxed_in": "r²SCAN", "starting_structure": "a calculated one from the Alexandria database"}, "values": {"plasma_frequency_eV": 3.09, "rms_fermi_velocity_1e5_m_per_s": 4.17, "resistivity_times_mean_free_path_1e-16_ohm_m2": 23.7, "lowest_plasma_frequency_eV": 2.94, "highest_plasma_frequency_eV": 3.25, "resistivity_times_mean_free_path_along_best_axis_1e-16_ohm_m2": 21.4, "resistivity_times_mean_free_path_along_worst_axis_1e-16_ohm_m2": 25.4}, "ground_state": {"method": "r²SCAN", "program": "dft", "energy_above_hull_meV_per_atom": 16, "magnetic_order": "none"}, "notes_on_the_results": {"notes": ["The plasma frequency is 3.25 eV along a, 3.08 along c and 2.94 along b, with a root mean square of 3.09. On their own k-mesh, these sums have 0.53 states per eV and atom at the Fermi level.", "The resistivity times λ is 21.4 × 10⁻¹⁶ Ω m² along a, 24.6 along c and 25.4 along b, with a harmonic mean of 23.7."]}, "run_times": {"this_property": ["r²SCAN single point with band energies, 3 runs (4 atoms, 480 k-points): from 14 s (bands at 342 k-points) to 21 s (bands at 320 k-points) on 4 vCPUs (AMD EPYC), summing to 51 s.", "BoltzTraP2, band interpolation and Boltzmann transport, 2 runs (4 atoms, 4 bands): 3 s (132 irreducible k-points) and 4 s (342 irreducible k-points) on 4 vCPUs (AMD EPYC).", "Together these used 3.9 vCPU-minutes."]}}